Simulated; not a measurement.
{"formula": "MgHf2N3", "space_group": "Pnma", "property": "optical response and colour of a metal", "method": {"name": "r²SCAN", "program": "dft", "known_error": "In our tests on 21 metals, its reflectance near 633 nm missed the measured one by 4 percentage points in the median, but by 19 to 28 in copper, TiN and AuAl₂, and in an earlier test by 38 in VN."}, "notes": ["The spectrum is that of independent particles, without local fields or spin–orbit coupling. The free electrons' damping isn't calculated, but taken as 0.1 eV. The transitions between bands are smeared by 0.1 eV, and their lifetimes, which would smooth peaks and dips, are left out.", "A reflectance is a flat surface's at normal incidence, and the colour is that of its mirror reflection in daylight. They and ε are means over polarisations. The film is free-standing and has that mean ε, and the sunlight is AM1.5G. The sphere is far smaller than the wavelength, and a value for a range is a mean over photon energy. The dip is the lowest clear local minimum from 390 to 750 nm, and its place is only rough.", "The lowest plasmon is taken as the first energy at which ε₁ rises through zero with an ε₂ under 2, or under 5 if that zero is sharp. The strongest peak of energy loss can lie far higher."], "values": {"unscreened_plasma_energy_of_free_electrons_eV": 5.03, "least_unscreened_plasma_energy_over_polarisations_eV": 4.27, "polarisation_of_plasmon_and_onset": "along b", "lowest_plasmon_eV": 2.38, "interband_onset_eV": null, "width_of_clear_window_above_plasmon_eV": 1.02, "reflectance_percent": {"450 nm": 9, "550 nm": 28, "633 nm": 50, "650 nm": 54}, "permittivity_at_633_nm": {"ε1": -2.0, "ε2": 2.2}, "dip_in_reflectance": {"wavelength_nm": 490, "reflectance_percent": 6}, "interband_ε2": {"0.5 eV": 14, "0.75 eV": 8.3, "1 eV": 8.7, "1.25 eV": 5.6, "1.5 eV": 3.7, "2 eV": 1.9, "3 eV": 1.3, "5 eV": 5.1}, "plasmonic_quality_−ε1/ε2_at_633_nm": 0.89, "colour_CIELAB": {"L*": 61, "a*": 21, "b*": 42, "C*": 47}, "sunlight_absorbed_by_an_opaque_piece_percent": 45, "daylight_through_a_10_nm_film_percent": 83, "width_of_hyperbolic_range_eV": 0.0, "absorption_of_a_small_sphere_in_water_um2_per_um3": {"400 to 700 nm": 27, "700 to 1350 nm": 14}, "mean_interband_ε2_from_800_to_2500_nm": 7.5}, "structure": {"cell": {"a": 6.336, "b": 4.472, "c": 9.488}, "sites": [["Mg", "4c", 0.1205, 0.25, 0.0809], ["Hf", "4c", 0.123, 0.25, 0.7535], ["Hf", "4c", 0.1285, 0.25, 0.4169], ["N", "4c", 0.37, 0.25, 0.5863], ["N", "4c", 0.3738, 0.25, 0.9175], ["N", "4c", 0.3778, 0.25, 0.2504]], "relaxed_in": "r²SCAN", "starting_structure": "a calculated one from the Alexandria database"}, "ground_state": {"method": "r²SCAN", "program": "dft", "energy_above_hull_meV_per_atom": 5, "magnetic_order": "none"}, "notes_on_the_results": {"notes": ["The free electrons' plasma energy is 5.03 eV (4.3 along a, 6.1 along b and 4.5 along c). The plasmon is given for light polarised along b, where the crystal conducts best. With the transitions between bands, the lowest plasmon lies at 2.38 eV, where that polarisation's ε₁ rises through zero and ε₂, with the free electrons' part, is 0.56. By axis, the lowest plasmons are: none under 8 eV (a zero at 2.28 eV is too damped) along a, 2.38 eV along b and none under 8 eV (a zero at 1.99 eV is too damped) along c.", "For light polarised along b, the ε₂ of the transitions between bands is already over 1 at 0.3 eV, the lowest energy that is looked at, so no onset is given. But it falls under 1 higher up. Counting only energies below 5 eV, it stays there longest from 0.72 eV, and that stretch ends at 3.40 eV. It stays under 1 from the plasmon up to 3.40 eV, which is a clear window of 1.02 eV.", "At 633 nm, by axis, ε is −2.2 + 3.7i along a, −3.4 + 0.88i along b and −0.28 + 2.2i along c. Depending on the polarisation, it reflects 45% along a, 81% along b and 24% along c, a contrast of 57 points.", "Between 0.5 and 5 eV, a small sphere of it in water absorbs with its most prominent peak at 1.95 eV, where its cross-section for each volume is 105 μm² per μm³ and ε is −3.5 + 0.89i for the polarisation that absorbs most. The sphere's plasmon needs ε₁ near −3.5 and a small ε₂.", "From 2.00 eV to 2.37 eV, ε₁ is negative for one polarisation and positive for another. But to count as hyperbolic it has to be larger in size than ε₂ in both, and no such range is 0.05 eV wide. Within that stretch it comes nearest at 2.28 eV, where ε is 0.00 + 2.1i along a, −0.67 + 0.63i along b and 1.8 + 1.8i along c."]}, "run_times": {"this_property": ["r²SCAN single point with independent-particle optics (24 atoms, 210 k-points, 128 empty bands): 1.9 h on 16 vCPUs (AMD EPYC)."]}}